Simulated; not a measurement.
{"molecule": "Ru(CO)3(thf)", "what": "The cross section and rate for the ionisation of tricarbonyl(tetrahydrofuran)ruthenium by electrons, with its polarisability, in the gas", "formula": "C7H8O4Ru", "ligands": {"CO": "carbonyl", "thf": "tetrahydrofuran"}, "about": "Each species is calculated as one molecule in vacuum, in its lowest form found. Molecules are chosen to fill series, and some have never been made.", "series": ["The ions of M(CO)3(thf), in the gas", "The ions of Ru(CO)3L (L neutral), in the gas"], "method": {"structure": "The lowest form found of the neutral, a singlet, from starts that the learned potential OrbMol-v2 proposed. It was relaxed in ωB97X-D3(BJ), in PySCF.", "cross_section": "The binary-encounter-Bethe (BEB) model of Kim and Rudd (Phys. Rev. A 50, 3954), a formula with no fitted constant, on the binding and kinetic energies of Hartree–Fock orbitals from PySCF 2.15.1. Those are in def2-TZVP. The level with the largest share (95%) of the orbital that ωB97X-D3(BJ)'s ion lacks is moved to ωB97M-V's vertical ionisation energy, as is any that lies above that, and the others keep Hartree–Fock's energies, which are often too deep. The rates depend strongly on those levels, so they're rougher than the peak. It's the total over all the ions that a collision gives, but leaves out excitation followed by autoionisation. Orbitals of like energies are listed together. Atoms beyond Ne have that basis uncontracted, and SBKJC core potentials, after Huo and Kim (Chem. Phys. Lett. 319, 576). Ionisation from those cores is left out.", "on_G₀W₀'s_levels": "The same sum, on ωB97X-D3(BJ)'s orbitals in that basis, with their binding energies from PySCF's G₀W₀ (density-fitted, by analytic continuation), and with no level moved. Each estimates a band of the photoelectron spectrum, without spin–orbit coupling, though beyond about 20 eV a real band often breaks up into satellites. Levels that DFT puts deeper than 40 eV only keep DFT's energies, and are marked so. A level's make-up is Löwdin's, in the free atoms' orbitals.", "dipole_and_polarisability": "ωB97M-V without its VV10 term, in PySCF, with all electrons in x2c-TZVPPall and diffuse functions. The polarisability is the electronic part alone, from the dipole in small static fields."}, "checks_against_measurements": ["On 1 measured peak cross section of a transition metal's compound, BEB on Hartree–Fock's levels is off by 0.30 Å² (2.0%), but that is too few to judge. BEB on G₀W₀'s levels is off by 9.7%.", "The rates, and the cross sections away from the peak, aren't checked.", "On 23 measured first photoelectron bands of transition metals' compounds (mostly closed shells), G₀W₀ is off by a mean of 0.25 eV (2.6%) and at most 0.7 eV, which passes the limit of 5% that was set beforehand. Their deeper levels aren't checked.", "On 16 measured polarisabilities (of hydrides, halides, three metallocenes and OsO4), ωB97M-V is off by a mean of 0.31 Å³ (3.6%), which passes the limit of 6% that was set beforehand, as do its trends. It had no case like this one, so this counts as unchecked."], "vertical_ionisation_energy_eV": {"ωB97M-V": 7.3, "PBE0-D3(BJ)": 7.45, "r²SCAN-D4": 7.56, "B2GP-PLYP-D3(BJ)": 7.81}, "Hartree–Fock_orbitals_[binding_eV,kinetic_eV,electrons]": [[8.3, 55.4, 2], [8.4, 56.2, 2, "moved to the ionisation energy"], [9.4, 62.4, 2], [10.4, 61.5, 2], [12.8, 49.9, 2], [13.8, 30.5, 2], [14.0, 38.5, 2], [14.5, 36.0, 2], [15.0, 48.7, 2], [15.8, 54.5, 2], [16.2, 53.0, 2], [16.4, 46.1, 4], [16.7, 51.1, 6], [17.1, 39.8, 4], [17.1, 51.3, 2], [17.4, 42.1, 2], [17.7, 50.0, 2], [19.7, 31.6, 2], [19.8, 38.5, 2], [21.0, 69.2, 4], [21.5, 63.0, 2], [23.1, 39.2, 4], [28.1, 39.9, 2], [29.9, 40.5, 2], [38.7, 66.4, 2], [40.0, 77.0, 6], [59.0, 59.3, 6], [86.3, 37.1, 2], [307.9, 436.1, 14], [561.0, 794.4, 8]], "BEB_cross_section_Å²": {"8 eV": 0.128, "10 eV": 0.812, "12 eV": 1.76, "15 eV": 3.3, "20 eV": 7.31, "30 eV": 14.8, "50 eV": 21.9, "70 eV": 24.0, "100 eV": 24.2, "200 eV": 20.2, "500 eV": 12.4, "1000 eV": 7.63}, "its_peak": {"eV": 86, "Å²": 24.3}, "BEB_rate_coefficient_for_Maxwellian_electrons_m³_per_s": {"kT = 2 eV": {"value": 9.7e-16, "with_the_methods'_highest_and_lowest_ionisation_energies": [8.2e-16, 9.7e-16]}, "kT = 3 eV": {"value": 5.6e-15, "with_the_methods'_highest_and_lowest_ionisation_energies": [5.1e-15, 5.6e-15]}, "kT = 5 eV": {"value": 3.1e-14, "with_the_methods'_highest_and_lowest_ionisation_energies": [2.9e-14, 3.1e-14]}, "kT = 10 eV": {"value": 1.5e-13, "with_the_methods'_highest_and_lowest_ionisation_energies": [1.5e-13, 1.5e-13]}}, "on_G₀W₀'s_levels": {"G₀W₀_levels_[binding_eV,kinetic_eV,electrons,make-up]": [[7.3, 57.0, 2, "73% Ru 4d"], [7.5, 56.7, 2, "61% Ru 4d"], [8.1, 63.4, 2, "72% Ru 4d, 20% O 2p"], [9.1, 62.3, 2, "72% Ru 4d, 22% O 2p"], [11.4, 53.6, 2, "55% O 2p, 23% H 1s"], [13.1, 43.0, 2, "70% C 2p"], [13.2, 30.8, 2, "52% C 2p, 46% H 1s"], [13.5, 38.1, 2, "70% C 2p, 20% H 1s"], [13.6, 49.3, 2, "42% C 2p, 36% O 2p"], [13.7, 54.6, 2, "34% O 2p, 26% C 2p"], [14.8, 52.4, 8, "58% O 2p, 31% C 2p"], [15.1, 42.2, 2, "42% C 2p, 35% O 2p"], [15.1, 52.9, 6, "44% O 2p, 28% C 2p"], [15.4, 45.0, 2, "42% O 2p, 42% C 2p"], [15.8, 34.2, 2, "56% C 2p, 21% H 1s"], [16.1, 42.2, 2, "43% C 2p, 30% O 2p"], [17.9, 48.4, 2, "36% O 2p, 30% C 2p"], [18.0, 61.4, 2, "40% O 2p"], [18.0, 68.0, 2, "51% O 2p, 20% C 2s"], [18.1, 32.0, 2, "56% C 2p, 20% O 2p"], [18.4, 56.6, 2, "33% O 2p, 25% C 2s"], [20.8, 39.2, 2, "31% C 2p, 29% C 2s"], [20.8, 41.7, 2, "32% C 2s, 28% C 2p"], [24.8, 41.4, 2, "53% C 2s, 21% H 1s"], [26.0, 42.0, 2, "53% C 2s"], [33.0, 66.3, 2, "58% O 2s"], [33.6, 78.2, 6, "58% O 2s"], [52.2, 59.9, 4, "98% Ru 4p", "DFT's"], [52.8, 59.7, 2, "97% Ru 4p", "DFT's"], [75.8, 37.4, 2, "94% Ru 4s", "DFT's"], [281.6, 435.5, 14, "99% C 1s", "DFT's"], [524.4, 793.7, 8, "100% O 1s", "DFT's"]], "BEB_cross_section_Å²": {"8 eV": 0.212, "10 eV": 1.3, "12 eV": 2.49, "15 eV": 4.61, "20 eV": 10.2, "30 eV": 18.8, "50 eV": 26.4, "70 eV": 28.4, "100 eV": 28.3, "200 eV": 23.3, "500 eV": 14.1, "1000 eV": 8.65}, "its_peak": {"eV": 82, "Å²": 28.6}, "BEB_rate_coefficient_for_Maxwellian_electrons_m³_per_s": {"kT = 2 eV": 1.4e-15, "kT = 3 eV": 8.1e-15, "kT = 5 eV": 4.2e-14, "kT = 10 eV": 2e-13}, "agreement": "Its first level, at 7.31 eV, is within 1% of ωB97M-V's vertical ionisation energy without its spin–orbit shift. Its peak is 18% above that on Hartree–Fock's levels, and its rate at kT = 3 eV is 43% above theirs."}, "in_ωB97M-V": {"dipole_moment_D": 7.37, "mean_polarisability_Å³": 20.3}, "atoms_in_ωB97X-D3(BJ)_Å": "Ru 0.000 0.000 0.000; C 0.081 -1.275 1.324; O 0.092 -2.083 2.143; C 1.260 -1.023 -1.001; O 2.170 -1.542 -1.477; C 0.002 1.343 1.353; O 0.219 2.125 2.168; C -1.333 3.195 -2.784; C -0.176 2.615 -3.603; C 0.032 1.244 -2.967; O -0.429 1.384 -1.600; C -1.012 2.690 -1.386; H -2.297 2.785 -3.126; H -1.390 4.292 -2.828; H 0.726 3.235 -3.481; H -0.396 2.543 -4.677; H 1.081 0.922 -2.946; H -0.576 0.458 -3.443; H -1.886 2.560 -0.734; H -0.270 3.324 -0.873", "run_times": ["ωB97X-D3(BJ) relaxations of a neutral species, with its vibrations, and its single points in four functionals and with spin–orbit coupling, and its ions at that structure, its Hartree–Fock orbitals and its dipole in small fields, in PySCF (20 atoms): 1,508 s on 16 vCPUs (AMD EPYC).", "ωB97X-D3(BJ) single points of a neutral and its cation, with the neutral's Hartree–Fock orbitals and G0W0 levels, in PySCF (20 atoms): 526 s on 16 vCPUs (AMD EPYC)."]}